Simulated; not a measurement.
{"formula": "Ca2MgZn5", "space_group": "Cmcm", "property": "Bader charges", "method": {"name": "r²SCAN, with Bader's analysis of the density", "program": "our DFT code", "known_error": "In our tests on over 100 crystals, our DFT code's and VASP's mean charges of an element differed by 0.01 e in the median, and by about 0.3 e at most, in perchlorates, where our DFT code's match a calculation with all the electrons."}, "notes": ["Sites are numbered by element in the order of the structure's list, and are given only where an element's atoms differ by 0.05 e or more.", "A Bader charge is not an oxidation state: in a salt it's usually smaller, and in an alloy it also counts how the atoms share the space.", "Our own script averages the atoms' charges, and gives any maximum of the density on a bond between two like atoms of a non-metal or metalloid to those atoms.", "Electrons between the atoms, as in an electride, count as an atom's unless the density has a maximum there."], "structure": {"cell": {"a": 4.39, "b": 16.286, "c": 9.298}, "sites": [["Ca", "4a", 0, 0, 0], ["Ca", "4c", 0, 0.2046, 0.25], ["Mg", "4c", 0, 0.5581, 0.25], ["Zn", "4c", 0, 0.3921, 0.25], ["Zn", "8f", 0, 0.184, 0.6119], ["Zn", "8f", 0, 0.3423, 0.5136]], "relaxed_in": "r²SCAN", "starting_structure": "a calculated one from the Alexandria database"}, "values": {"mean_charges_e": {"Ca": 1.34, "Mg": 0.71, "Zn": -0.68}, "charges_of_unlike_sites_e": {"Zn1": -0.75, "Zn2": -0.37, "Zn3": -0.95}, "mean_basin_volumes_Å3": {"Ca": 15.4, "Mg": 17.3, "Zn": 23.6}}, "ground_state": {"method": "r²SCAN", "program": "our DFT code", "energy_above_hull_meV_per_atom": 88, "magnetic_order": "none"}, "run_times": {"this_property": ["Our DFT code, r²SCAN single point with Bader charges (16 atoms, 270 k-points): 16 s on 16 vCPUs (AMD EPYC)."]}}